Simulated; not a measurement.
{"formula": "Cs2AlPu3O12", "space_group": "R-3m", "property": "band gap", "method": {"name": "HSE06, without phonons or spin–orbit coupling", "program": "dft", "known_error": "We have no test on such magnets, and in our tests on four magnetic dioxides of actinides HSE06 missed the measured gap by 0.3 eV on average."}, "notes": ["Spin–orbit coupling, which is left out, splits a partly filled f shell, and may change this gap markedly.", "Coordinates of k are in the reciprocal axes of the conventional cell.", "The remaining notes are on the crystal's structure and ground state.", "A partly filled 5f shell has several states in r²SCAN, and a calculation can end in one that is up to 0.1 eV per atom above the lowest, with another gap and another ranking of the magnetic orders.", "r²SCAN puts the filled 5f levels of plutonium too high and the empty ones too low, so the real gap may be much wider than r²SCAN's, as it was by 1.5 to 2 eV in our tests of three dioxides.", "r²SCAN can choose the wrong magnetic order, or give one to a crystal that really has none."], "caution": "The crystal's structure or ground state is in some doubt; see the notes after the results.", "structure": {"cell": {"a": 7.81, "c": 17.053}, "sites": [["Cs", "6c", 0, 0, 0.3733], ["Al", "3a", 0, 0, 0], ["Pu", "9d", 0.5, 0, 0.5], ["O", "18h", 0.1165, 0.8835, 0.9378], ["O", "18h", 0.1275, 0.8725, 0.1969]], "relaxed_in": "r²SCAN", "starting_structure": "a calculated one from the Alexandria database"}, "values": {"band_gap_eV": 2.6, "gap_type": "direct", "valence_top_at": "Γ", "conduction_bottom_at": "Γ", "least_direct_gap_eV": 2.6, "band_gap_with_spin_orbit_eV": null}, "ground_state": {"method": "r²SCAN", "program": "dft", "energy_above_hull_meV_per_atom": 65, "band_gap_eV": 0.93, "band_gap_with_spin_orbit_eV": 0.7, "magnetic_order": "ferrimagnetic", "kind_of_order_is_decided_in_this_method": false}, "notes_on_the_results": {"notes": ["Both edges belong to the majority spin.", "The valence bands are as high at a point near k = (0, 0, 1), to within 0.01 eV.", "HSE06 with spin–orbit coupling isn't set up here for magnets. The change that the coupling makes in r²SCAN would leave a gap of 2.37 eV, but what it does to this partly filled shell there needn't hold in HSE06.", "The remaining notes are on the crystal's structure and ground state.", "The ground state's moments on plutonium are the spins alone, without the orbital moments that spin–orbit coupling brings. The real moments on plutonium, and their order, may be quite different, or they may vanish.", "In its magnetic order, a distortion strains the crystal by up to 0.6% and shifts atoms by up to 0.09 Å, which is averaged out in the structure that is given."]}, "run_times": {"this_property": ["HSE06 single point with band energies, 2 runs (18 atoms, 3×3×3 k-mesh, bands at 6 k-points, spin-polarised): 4.0 to 4.7 min each on 16 vCPUs (Intel Xeon).", "PBEsol+U single point, 2 runs (18 atoms, 2×2×2 k-mesh, spin-polarised): 21 to 32 s each on 4 vCPUs (Intel Xeon).", "PBEsol+U search for the lowest filling of the orbitals (18 atoms, 2×2×2 k-mesh, spin-polarised, light settings): 92 s on 4 vCPUs (Intel Xeon).", "Together these used 2.5 vCPU-hours."]}}